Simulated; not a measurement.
{"formula": "Re2O4Cl5", "space_group": "P-1", "property": "magnetic ground state among collinear orders", "method": {"name": "r²SCAN+rVV10", "program": "dft", "known_error": "On insulators without a U in our tests, it told rightly whether a magnet has a net moment or is an antiferromagnet in 124 of 135, missed measured ordered moments by 0.4 μB on average, and gave an order to 9 of 22 that really have none. Its competing phases and elements may have used any of our builds. Put on one zero, their energies agreed within 0.13 meV per atom in nine of ten, but about one magnetic run in fifty ended in another state."}, "notes": ["The moments are spins alone, and a site's is that within a sphere whose radius is about 0.4 of its atom's shortest bond.", "A label such as Re1 counts that element's sites, in the structure's order.", "The values with spin–orbit coupling rest on a further run, with no atom moved and the spins started along c. All the others leave it out."], "caution": "Some of these results are doubtful; see the notes after them.", "values": {"magnetic_order": "antiferromagnetic", "kind_of_order_is_decided_in_this_method": true, "net_moment_μB_per_formula_unit": 0.0, "site_moments_μB": {"Re1": [0.29, -0.29], "O3": [0.05, -0.05], "Cl1": [0.05, -0.05], "Cl2": [0.05, -0.05], "Cl3": [0.04, -0.04], "Cl4": [0.05, -0.05]}, "with_spin_orbit": {"sizes_of_spin_moments_μB": {"Re": {"from": 0.0, "to": 0.28}}}, "without_it_on_the_same_k_points": {"sizes_of_spin_moments_μB": {"Re": {"from": 0.0, "to": 0.29}}}, "list_of_orders": [{"order": "the ground state's order (spins opposed in none of the Re1–Re1 pairs at 5.41 Å, none at 5.64 Å, all at 6.29 Å and all at 6.66 Å)", "energy_meV_per_magnetic_atom": -2.5}, {"order": "spins opposed in none of the Re1–Re1 pairs at 5.41 Å, all at 5.64 Å, all at 6.29 Å and all at 6.66 Å", "energy_meV_per_magnetic_atom": -2.3}, {"order": "spins opposed in none of the Re1–Re1 pairs at 5.41 Å, none at 5.64 Å, none at 6.29 Å and all at 6.66 Å", "energy_meV_per_magnetic_atom": -2.0}, {"order": "spins opposed in none of the Re1–Re1 pairs at 5.41 Å, all at 5.64 Å, none at 6.29 Å and all at 6.66 Å", "energy_meV_per_magnetic_atom": -1.9}, {"order": "spins opposed in all of the Re1–Re1 pairs at 5.41 Å, all at 5.64 Å, all at 6.29 Å and all at 6.66 Å", "energy_meV_per_magnetic_atom": -1.4}, {"order": "parallel spins", "energy_meV_per_magnetic_atom": 0}]}, "structure": {"cell": {"a": 5.409, "b": 8.745, "c": 10.932, "alpha": 67.88, "beta": 79.45, "gamma": 78.21}, "sites": [["Re", "2i", 0.1594, 0.1048, 0.1915], ["Re", "2i", 0.2954, 0.598, 0.645], ["O", "2i", 0.0329, 0.5622, 0.6036], ["O", "2i", 0.2086, 0.7525, 0.713], ["O", "2i", 0.4177, 0.0107, 0.1262], ["O", "2i", 0.5006, 0.6645, 0.5056], ["Cl", "2i", 0.0666, 0.1125, 0.7019], ["Cl", "2i", 0.0944, 0.8037, 0.9754], ["Cl", "2i", 0.2596, 0.3713, 0.1158], ["Cl", "2i", 0.2797, 0.067, 0.3918], ["Cl", "2i", 0.4705, 0.3664, 0.7886]], "relaxed_in": "r²SCAN+rVV10", "starting_structure": "a calculated one from the Materials Project"}, "ground_state": {"method": "r²SCAN+rVV10", "program": "dft", "energy_above_hull_meV_per_atom": 4}, "notes_on_the_results": {"notes": ["By their coarse meshes of k-points, the list's energies can be several meV off.", "Spins are parallel out to 5.79 Å, and opposed in all of the Re1–Re1 pairs at 6.29 Å and in all at 6.65 Å. The spins form (011) layers 3.1 to 4.6 Å apart, two up and two down.", "This is the lowest state found from 17 collinear starts. The list's distances and energies, per magnetic atom, are from rougher runs with fewer k-points, on the structure relaxed from parallel spins. With the two compared states relaxed and with the full k-points, this state lies 2.5 meV per magnetic atom below parallel spins. The list leaves out further states, from −1.3 up. The atoms that count as magnetic here are half of the Re.", "Where a spin is spread over several atoms, as here, the gap in r²SCAN+rVV10 was typically about half of HSE06's in our tests."]}}